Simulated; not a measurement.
{"formula": "FeRu2Al3", "space_group": "P4/mmm", "property": "Mössbauer parameters", "of": {"nucleus": "99Ru"}, "method": {"name": "r²SCAN", "program": "dft", "known_error": "In our tests its isomer shifts missed 11 measured ones by 0.06 mm/s on average, of a range of 1.9."}, "notes": ["The parameters are for atoms at rest. Velocities are for the γ ray of 89.4 keV. The coupling is eQVzz, for the excited level's tabulated quadrupole moment Q of +231 mb (Stone, IAEA, INDC(NDS)-0833, 2021).", "The hyperfine field rests on the calculated magnetic order, leaves out its orbital and dipolar parts, which can be as large, and isn't given as a value. In our tests on two oxides, with parallel spins, it was 0.9 and 2.9 times the measured one.", "The isomer shift is against Ru metal, from the density at the nucleus by a straight line that is fitted to the measured shifts of 11 sites. Four of those are complex ions, which we calculated in salts of our own choice. We haven't compared this nucleus's calculated couplings with measured ones.", "The gradients are those of the magnetic state, whose order, uneven filling of the orbitals or slight distortion can give a site a gradient or an asymmetry that the structure's symmetry forbids.", "The remaining notes are on the crystal's structure and ground state.", "r²SCAN puts the magnetic metals Cr, Fe and Co too low in energy beside many of their compounds, so one that has been made can seem unstable, most of all where that element is among its competing phases.", "r²SCAN can give a metal moments that are too large, or that the real one lacks, and can choose the wrong order."], "caution": "Some of these results are doubtful; see the notes after them.", "structure": {"cell": {"a": 3.06, "c": 8.461}, "sites": [["Fe", "1a", 0, 0, 0], ["Ru", "2g", 0, 0, 0.3213], ["Al", "1d", 0.5, 0.5, 0.5], ["Al", "2h", 0.5, 0.5, 0.1682]], "relaxed_in": "r²SCAN", "starting_structure": "a calculated one from the Alexandria database"}, "values": {"sites": {"Ru": {"isomer_shift_mm_per_s": -0.42, "quadrupole_coupling_mm_per_s": -0.14, "Vzz_1e21_V_per_m2": -1.77, "asymmetry": 0.67, "Vzz_axis": "along c (towards a neighbouring Fe)", "contact_hyperfine_field_T": null}}}, "ground_state": {"method": "r²SCAN", "program": "dft", "energy_above_hull_meV_per_atom": 62, "magnetic_order": "antiferromagnetic"}, "notes_on_the_results": {"notes": ["At Ru, a coarser mesh of k-points changes the quadrupole coupling by 0.02 mm/s.", "At Ru the calculation gives a contact hyperfine field of size 6.6 T.", "By Löwdin's projections, Ru's d orbitals hold 7.66 electrons, and dxy + dx²−y² − (dxz + dyz)/2 − dz² is −0.03, with z along the axis of Vzz. These counts move charge from anions to cations, so they compare only between sites with like neighbours, and to about 0.03 electron. A positive imbalance makes Vzz more positive, but uneven p orbitals, which aren't counted, often outweigh it.", "The remaining notes are on the crystal's structure and ground state.", "In its magnetic order, a distortion strains the crystal by up to 0.5%, which is averaged out in the structure that is given."]}, "run_times": {"this_property": ["r²SCAN single point with electric field gradients, 2 runs (12 atoms, spin-polarised): 28 s (512 k-points) and 67 s (1,224 k-points) on 16 vCPUs (AMD EPYC).", "r²SCAN single point (12 atoms, 512 k-points, spin-polarised): 35 s on 16 vCPUs (AMD EPYC).", "Together these used 35 vCPU-minutes."]}}